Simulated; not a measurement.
{"formula": "SnSe", "space_group": "Cmcm", "property": "refractive index and optical absorption", "method": {"name": "r²SCAN+rVV10 by independent particles, moved to HSE06's gap, without excitons, local fields, phonons or spin–orbit coupling", "program": "dft", "known_error": "In our tests on 54 crystals with direct gaps over 1.2 eV, it missed the refractive index measured below the gap by 3% on average, while Abbe numbers were about a quarter too high, and absorption near the edge was often only half the measured."}, "notes": ["Local fields would lower the index and the absorption most for light polarised perpendicular to its layers. In our tests on four layered semiconductors, that index less the one within the layers was 0.2 to 0.6 too high, so a large birefringence may be half the real one, and a small one many times too small or of the wrong sign.", "Coordinates of k are in the reciprocal axes of the conventional cell.", "The remaining notes are on the crystal's structure and ground state.", "A crystal with this formula and space group has been made, but this one began from another, predicted structure, and needn't have the same arrangement of atoms."], "caution": "The crystal's structure or ground state is in some doubt; see the notes after the results.", "values": {"refractive_index_at_long_wavelengths": 3.12, "electronic_permittivity": 9.96, "refractive_index_at_589_nm": 4.03, "refractive_index_at_589_nm_by_polarisation": {"along a": 3.1, "along b": 3.14, "along c": 5.86}, "birefringence_at_long_wavelengths": 1.075, "birefringence_at_589_nm": 2.761, "abbe_number": null, "onset_of_direct_absorption_at_1_per_μm_eV": 1.59, "onset_above_band_gap_eV": 0.81, "onset_of_direct_absorption_at_10_per_μm_eV": 2.17, "direct_absorption_at_589_nm_per_μm": 7.5, "efficiency_of_an_ideal_solar_cell_0.5_μm_thick_by_direct_absorption_percent": 12.3}, "measured": ["Measured on SnSe (Pnma): electronic permittivity 16 (single crystal, along c, 295 K, far-infrared reflectance).", "Measured on SnSe (Pnma): electronic permittivity 18 (single crystal, along b, 295 K, far-infrared reflectance).", "Measured on SnSe (Pnma): refractive index 3.8 (at 589 nm).", "Measured on SnSe (orthorhombic distorted rock salt, Pnma): refractive index 3.9 (300 K).", "Measured on SnSe (Pnma): refractive index 3.595 (extrapolated to infinite wavelength)."], "structure": {"cell": {"a": 3.854, "b": 11.49, "c": 6.038}, "sites": [["Sn", "4c", 0, 0.1563, 0.25], ["Se", "4c", 0, 0.8217, 0.25]], "relaxed_in": "r²SCAN+rVV10", "starting_structure": "a calculated one from the Materials Project"}, "ground_state": {"method": "r²SCAN+rVV10", "program": "dft", "energy_above_hull_meV_per_atom": 128, "magnetic_order": "none"}, "notes_on_the_results": {"notes": ["Every transition is moved up by 0.30 eV, which makes the least direct gap 1.32 eV, as in HSE06. The band gap in HSE06 is 0.78 eV, and without phonons nothing is absorbed between the two.", "The transition across r²SCAN+rVV10's least direct gap, at the zone-boundary point k = (0, 1, 0), is forbidden or nearly so: its Kane energy 2|p|²/m is under 0.01 eV. The first transition at that point whose mean Kane energy is 1 eV or more lies 1.39 eV higher.", "Some polarisation reaches 1 per μm at 1.48 eV, and at 2.24 eV all of them do, a spread of 0.76 eV. By axis, it is first reached at 2.24 eV along a, 1.48 eV along b and 1.65 eV along c.", "Up to 8 eV, the mean ε₂, smoothed by 0.1 eV, has peaks of 15 at 2.5 eV, 12 at 3.2 eV and 11 at 4.5 eV.", "Light of 589 nm lies above the direct gap, so the index there is the real part of a complex one, which we haven't tested and which can change fast with the wavelength. The mean index doesn't rise from 656 nm to 486, where it is 3.78 and 3.77, so it has no Abbe number.", "The mean indices, the absorption, its onsets and the efficiency are from n and k averaged over the three principal polarisations, whose permittivities are the eigenvalues of the complex tensor. The electronic permittivity is the mean of those eigenvalues in the static limit, and so needn't be the mean index squared. At 589 nm the three polarisations have indices of 3.10, 3.14 and 5.86, and coefficients 4πk/λ of 0.79, 2.3 and 19 per μm. Where the polarisations differ much, a real film or powder can be far from their mean, depending on its grains' size and orientation.", "Sunlight (AM1.5G) offers 55.8 mA/cm² above the band gap of 0.78 eV, of which a film 500 nm thick on a mirror, with no reflection at its front, absorbs 27.8 by direct transitions. With only the radiative loss of a perfect absorber with that gap, a film's efficiency would be 12.3%. With so indirect a gap a real film also absorbs with a phonon's help, as silicon does, and could be far more efficient.", "The onsets share the error of HSE06's gap. In our tests on 27 semiconductors to which it gave under 1 eV, HSE06 missed the measured gap by 0.2 eV on average.", "The remaining notes are on the crystal's structure and ground state.", "The crystal lies 128 meV per atom above another structure of this formula, one from the Materials Project in space group Pnma.", "In r²SCAN+rVV10, a gap as narrow as this crystal's is often half the real one, or less."]}, "run_times": {"this_property": ["HSE06 single point with band energies (4 atoms, 144 k-points, bands at 4 k-points): 10 s on 16 vCPUs (AMD EPYC).", "r²SCAN+rVV10 single point with independent-particle optics (4 atoms, 216 k-points, 108-point k-mesh for the optics, 54 bands, k·p interpolation between the k-points): 29 s on 4 vCPUs (AMD EPYC).", "r²SCAN+rVV10 single point with independent-particle optics (4 atoms, 216 k-points, 1 k-point for the optics, 8 empty bands): 12 s on 4 vCPUs (AMD EPYC).", "Together these used 5.4 vCPU-minutes."]}}